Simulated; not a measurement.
{"film": "amorphous In–Ga oxide (In:Ga = 1:1)", "defect": "one H in an oxygen vacancy", "series": "Single H atoms in oxygen vacancies in amorphous In–Ga oxide (In:Ga = 1:1), from site to site", "method": "Plane-wave PAW DFT in our DFT code, at the one k-point (¼, ¼, ¼) and at the film's own fixed lattice. r²SCAN found the structures, with the middle of a smooth cutoff at 330 eV in the searches and then at 540 eV. HSE06, DD-PBE0 and HISS are single points at those structures, at 510 eV. DD-PBE0 has 1/ε∞ = 0.275 of exact exchange, by the film's calculated ε∞, and HISS is a double range-separated hybrid. An even number of electrons was relaxed without spin, and then tested for a lower magnetic state in r²SCAN, but in the hybrids only at saddles with a narrow gap. \"HSE06, relaxed\" is no single point, but has each structure converged again in HSE06. At each charge DFT relaxed starting structures about the site, and for a full shell that stayed there a learned potential proposed more. The lowest form at the site was taken, which needn't be the lowest in the cell. Where hops were searched, it then settled, step by step, into any lower minimum that it reaches with its electrons kept, either over less than 0.2 eV or, if that minimum is no hop away, by a way no higher than its lowest hop. Values are for the settled form unless they say otherwise. Only forms with the H on metal were searched, and a hydroxyl beside trapped electrons may lie lower. Further electrons count as the defect's if a metal within 4.2 Å of the H has a good share of them, so their trap may be a new bond beside it. Some starts at −1 moved metals or an O by 1 to 3 Å to make room for one, and how fast such a form arises is unknown. The learned potential followed up only the first round of those starts, and only where that gave a new or lower form. A formation energy has the Fermi level at the conduction edge, counts O from ½O₂ and H from ½H₂ at rest, and has Kumagai and Oba's correction for a charge's images. A level (q/q′) is the Fermi level at which those charges tie. Levels are counted from the same method's conduction edge in the perfect cell, with its atoms at rest, so a negative one is in the gap and a positive one in the band. That edge is at Γ, from a 2×2×2 mesh. Electrons that spread over more than a quarter of the atoms are the band's, and give no value. Atoms' shares and charges, lengths and harmonic wavenumbers are r²SCAN's. A free energy adds the ideal gas and three modes for each atom that comes or goes, and no other change in the film's vibrations or edges. To see whether the glass itself had relaxed, each full shell's form was undone, with any missing O put back in the best of up to 25 holes. A form one hop away wasn't, and may include such a gain. It's the end of one of the lowest few hops, and others may end lower. In, Ga and Zn count as bonded to O within 2.65, 2.35 and 2.5 Å, and to H within 2.45, 2.2 and 2.25. A bond to O is broken or made if it passes that by 0.15 Å on both sides. Coordinates are in Å from the O, the vacant site, the H or the middle of two H.", "film's_making": "The film is modelled by 8 cubic, periodic and stoichiometric cells of 180 atoms, with no surface and no hydrogen of their own. A learned potential cooled each from a melt, at 10 K/ps from 1,900 to 700 K, at no pressure. r²SCAN relaxed the cells to zero pressure, though a cube keeps a shear stress of about 1 GPa, and aged them: it put a vacancy (neutral, and +2) or a proton at each O, or a hydride beside each metal atom, relaxed, undid that and relaxed again, and kept any form that was over 0.04 eV lower with no O–O or metal–metal bond. A wider search can still find lower ones. A sputtered or ALD film isn't made so, and its structure may differ.", "known_errors": "At 34 sites r²SCAN's search was repeated with twice the effort and another seed. Of their 60 forms, 49 kept their energy within 0.05 eV. Seven came out lower, by up to 0.4 eV (about 30% of r²SCAN's gap), and four higher, by up to 0.75. Forms in five compositions were relaxed again in cells eight times as large, in r²SCAN at the lower cutoff and with no new search. Some bare vacancies then gave their electrons to the band, and fell by 0.4 to 1.5 eV (30% of r²SCAN's gap or more), so the small cell can hold forms that a film wouldn't. They were all three neutral ones whose filled level lay within 0.3 eV of the conduction edge, three of 13 from there to 0.7, and seven of nine at +1 within 0.6, but none of 13 deeper forms. With electrons kept at the defect, 39 levels moved by 0.05 eV (root mean square; 4% of that gap), and 81 formation energies by 0.06, but 20 others, in which more than five atoms move over 0.5 Å, by 0.18 (15%). At the same structures, 16 r²SCAN levels differed in VASP by 0.04 eV, and 40 formation energies by 0.07 (root mean squares; 3 and 5% of the gap). From each method's conduction edge, 29 levels lay on average 0.57 eV higher in r²SCAN than in the RPA with G₀W₀'s edge, and 0.40 higher in HSE06 (19 and 14% of G₀W₀'s gap). DD-PBE0's and HISS's differed from the RPA's by 2 and 5% of it (root mean squares), though their gaps are 17% wider. Those tests were made before starts that rearrange the film were added at −1. With about twice the starts, that form's energy then stayed within 0.05 eV at 11 of 16 sites, fell at two, by up to 0.7 eV (about half of r²SCAN's gap), and rose at three, by up to 0.5. In cells eight times as large, 20 forms with two electrons trapped beside one H were relaxed again too. Five of the nine whose filled level lay over r²SCAN's conduction edge or within 0.3 eV of it gave them to the band, but none of 11 deeper ones. With their electrons kept, their levels moved by 0.05 eV (root mean square; 3% of r²SCAN's gap). ", "lab_check": "We found no measured thermodynamic level or formation energy of this defect in an amorphous film, so those and their trends with composition are unchecked. In crystalline ZnO, r²SCAN makes H on an O site a shallow donor, as is observed. Five of hydrogen's harmonic wavenumbers in crystalline ZnO and In₂O₃ were 5.3% from measured ones in r²SCAN (root mean square, with the stretches' anharmonicity taken out), which just misses our bar of 5%. This defect's two were 8% low and 5% high. HSE06's gap of amorphous InGaZnO₄ is 21% under measured ones, and DD-PBE0's and HISS's are 8 to 9% over.", "cell": {"atoms": "In36 Ga36 O108", "side_Å": 13.21, "film's_density_g/cm³": 6.02}, "site": "cell 2, site 133 (InGa2), an O that was chosen at random, apart from its cell's others", "that_O_in_the_perfect_film": {"its_metals_(and_how_many_O_each_has)": "Ga at 1.88 Å (4 O), Ga at 1.90 Å (5 O), In at 2.18 Å (6 O)", "Bader_charge_e": -1.31, "electron's_potential_energy_over_the_mean_at_O_eV": -0.36, "atoms_within_3.5_Å_xyz": "O 0.00 0.00 0.00; Ga -0.21 -1.85 0.29; Ga 0.57 0.70 -1.66; In -1.28 1.66 0.58; O -1.16 1.68 -1.71; O 1.55 -2.36 0.05; O 2.19 -0.41 -1.75; O -1.11 -2.15 1.82; O 0.18 2.23 2.15; O -3.06 0.55 -0.12; O 1.40 2.44 -1.49; Ga 3.00 -1.26 -0.15; In 1.98 1.21 2.34; O -0.56 -3.13 -1.11"}, "cell's_gap_eV": {"r²SCAN": 1.57, "HSE06": 2.59, "DD-PBE0": 3.52, "HISS": 3.54, "HSE06, relaxed": 2.65}, "calculated_static_permittivity_in_the_correction": 12.9, "charges": [{"charge": "+1", "starting_structures": "28", "hydrogen_is": "H on metal", "hydrogen": [{"nearest_O_Å": 2.392, "its_metals": "Ga at 1.56 Å (3 O), Ga at 2.08 Å (4 O)", "Bader_charge_e": -0.43}], "has_settled_at_another_O_site": {"its_metals_(and_how_many_O_each_has)": "Ga at 1.90 Å (5 O), Ga at 2.04 Å (5 O), In at 2.12 Å (5 O), In at 2.39 Å (6 O)", "Bader_charge_e": -1.31, "electron's_potential_energy_over_the_mean_at_O_eV": -0.15}, "from_the_chosen_site_Å": 1.51, "film's_change": {"furthest_move": "O by 3.09 Å", "move_over_0.5_Å": "3 O", "bonds_broken": "4 In–O and 3 Ga–O", "bonds_made": "6 In–O"}, "atoms_within_3.5_Å_xyz": "H 0.00 0.00 0.00; Ga 0.41 -1.10 1.03; Ga 1.36 1.57 -0.18; O -0.28 2.28 -0.68; O 1.28 1.38 1.66; O -2.22 -0.35 -1.31; O 0.23 -2.63 -0.12; Ga -1.88 1.45 -1.21; O 2.25 -1.39 0.79; O -2.28 1.34 0.85; O 2.50 0.69 -1.29; O -0.34 -1.32 2.68; In -0.60 2.46 1.86; In -3.33 -0.69 0.47; O 0.24 -0.79 -3.35", "H's_wavenumbers_cm⁻¹": [1930, 882, 606], "formation_energy_eV": {"r²SCAN": 2.9, "HSE06": 2.86, "DD-PBE0": 3.24, "HISS": 3.21, "HSE06, relaxed": 2.94}, "of_which_the_images'_correction_in_r²SCAN_eV": 0.06, "formation_energy_at_the_chosen_site,_before_it_settles_eV": {"r²SCAN": 3.68, "HSE06": 3.77, "DD-PBE0": 4.22, "HISS": 4.53, "HSE06, relaxed": 3.83}, "to_add_for_a_free_energy_eV": {"for its O, against 0.2 bar of O₂": {"100 °C": -0.39}, "for its H, against 0.05 bar of H₂": {"100 °C": 0.33}, "note": "Those two gases can't be in equilibrium together. In H₂, water sets a far lower potential for O, which wasn't calculated."}}, {"charge": "0", "starting_structures": "9, of which 7 gave electrons to the conduction band", "hydrogen_is": "H on metal", "hydrogen": [{"nearest_O_Å": 2.447, "its_metals": "Ga at 1.63 Å (3 O), In at 1.99 Å (4 O)", "Bader_charge_e": -0.47}], "trapped_electrons": {"of_the_highest_filled_level": "In with 4 O has 37% (and gains 0.53 e)"}, "from_the_chosen_site_Å": 0.67, "film's_change": {"furthest_move": "O by 2.54 Å", "move_over_0.5_Å": "8 O, 2 In and 2 Ga", "bonds_broken": "5 In–O and 2 Ga–O", "bonds_made": "4 In–O and 5 Ga–O"}, "trapped_electrons'_Kohn–Sham_level_eV": {"r²SCAN": -0.67, "HSE06": -1.21, "DD-PBE0": -2.06, "HISS": -1.79, "HSE06, relaxed": -1.24}, "formation_energy_eV": {"r²SCAN": 5.95, "HSE06": 5.95, "DD-PBE0": 6.04, "HISS": 6.57, "HSE06, relaxed": 5.99}}, {"charge": "−1", "starting_structures": "66, of which 27 gave electrons to the conduction band, 4 went to another place or bonding and 2 trapped their charge elsewhere in the film", "hydrogen_is": "H on metal", "hydrogen": [{"nearest_O_Å": 2.5, "its_metals": "Ga at 1.62 Å (3 O), Ga at 1.89 Å (4 O)", "Bader_charge_e": -0.48}], "trapped_electrons": {"of_the_highest_filled_level": "In with 5 O has 20% (and gains 0.61 e), In with 5 O has 13% (and gains 0.34 e)", "closest_of_those_metals": "In–In at 3.32 Å, against 3.72 in the perfect film"}, "from_the_chosen_site_Å": 1.12, "film's_change": {"furthest_move": "O by 0.55 Å", "move_over_0.5_Å": "1 O", "bonds_made": "1 In–O"}, "atoms_within_3.5_Å_xyz": "H 0.00 0.00 0.00; Ga 0.10 -1.32 0.95; Ga 0.98 1.36 -0.88; O -0.70 2.26 -0.82; O 1.91 -1.70 0.84; O 2.56 0.30 -0.84; O -0.15 -2.71 -0.31; O -2.39 -0.53 -1.46; In -0.68 2.41 1.53; O -2.64 1.11 0.65; Ga -2.25 1.30 -1.37; O 0.89 0.93 -2.72; O -0.71 -1.43 2.56; In 1.83 -0.94 -2.77", "H's_wavenumbers_cm⁻¹": [1677, 778, 619], "trapped_electrons'_Kohn–Sham_level_eV": {"r²SCAN": 0.17, "HSE06": -0.2, "DD-PBE0": -0.96, "HISS": -0.49, "HSE06, relaxed": -0.53}, "formation_energy_eV": {"r²SCAN": 5.22, "HSE06": 5.0, "DD-PBE0": 4.7, "HISS": 5.21, "HSE06, relaxed": 4.94}, "of_which_the_images'_correction_in_r²SCAN_eV": 0.09, "to_add_for_a_free_energy_eV": {"for its O, against 0.2 bar of O₂": {"100 °C": -0.39}, "for its H, against 0.05 bar of H₂": {"100 °C": 0.3}, "note": "Those two gases can't be in equilibrium together. In H₂, water sets a far lower potential for O, which wasn't calculated."}}], "level_(+1/−1)_from_the_conduction_edge_eV": {"r²SCAN": 1.16, "HSE06": 1.07, "DD-PBE0": 0.73, "HISS": 1.0, "HSE06, relaxed": 1.0}, "stable_charge_at_the_conduction_edge,_before_any_hop": {"r²SCAN": "+1", "HSE06": "+1", "DD-PBE0": "+1", "HISS": "+1", "HSE06, relaxed": "+1"}, "those_methods_agree_on_it": true, "notes": ["At charge +1, it settled outside the places or the bonding that were searched, and the values are for where it went.", "At charge 0, the form given is a separate and much higher structure, and not the lowest charge's form with one electron fewer, so no level is taken from it.", "At charge −1, in r²SCAN and HSE06, the highest filled level lies over the conduction edge or within 0.3 eV of it, so in a larger cell the band may take its electrons.", "At charge −1, a start whose charge was trapped further off, and so doesn't count as this defect's, lay 0.4 eV lower in the search.", "At charge −1, a start in which the vacancy or its H went to another place or bonding lay 0.1 eV lower in the search."], "note_on_the_runs": "A run of rough relaxations has up to four, with the time of all and the steps of the longest.", "run_times": ["rough r²SCAN relaxations of a search, in our DFT code, 21 runs (180 atoms): 43 to 839 s each on 8 vCPUs (AMD EPYC).", "relaxations with a learned potential, and not DFT, 2 runs (180 atoms): 7 to 9 s each on one shared H100.", "rough r²SCAN relaxations of a search, in our DFT code, 25 runs (180 atoms): 102 to 1,672 s each on 4 vCPUs (AMD EPYC, Intel Xeon).", "r²SCAN relaxation and single point, in our DFT code, 5 runs (180 atoms): 189 to 727 s each on 8 vCPUs (AMD EPYC, Intel Xeon).", "single points in HSE06, DD-PBE0, HISS, with the search for lower states, in our DFT code, 3 runs (180 atoms): 44 to 56 s each on one H200.", "HSE06 relaxation and single point, in our DFT code, 3 runs (180 atoms): 21 to 26 s each on one H200.", "r²SCAN force constants by finite differences, in our DFT code, 3 runs (180 atoms): 231 to 362 s each on 8 vCPUs (AMD EPYC).", "single points in HSE06, DD-PBE0, HISS, with the search for lower states, in our DFT code (180 atoms): 104 s on one H100.", "HSE06 relaxation and single point, in our DFT code (180 atoms): 63 s on one H100.", "single points in HSE06, DD-PBE0, HISS, with the search for lower states, in our DFT code (180 atoms): 3,083 s on 16 vCPUs (Intel Xeon).", "HSE06 relaxation and single point, in our DFT code (180 atoms): 428 s on 16 vCPUs (AMD EPYC).", "the molecule O₂ in each method, in our DFT code (2 atoms): 256 s on 8 vCPUs (AMD EPYC).", "the molecule H₂ in each method, in our DFT code (2 atoms): 149 s on 8 vCPUs (AMD EPYC).", "single points in r²SCAN, HSE06, DD-PBE0, HISS, with the search for lower states, in our DFT code (180 atoms): 158 s on one H200.", "single points in HSE06, with the search for lower states, in our DFT code (180 atoms): 37 s on one H200."]}